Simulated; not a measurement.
{"formula": "Cu3OF5", "space_group": "P-1", "property": "band gap", "method": {"name": "HSE06, without phonons or spin–orbit coupling", "program": "dft", "known_error": "In our tests on nine magnetic oxides of copper, HSE06's gap was always wider than the measured one, by 1.4 eV on average."}, "notes": ["Whether the gap is direct is judged in the zone of the magnetic cell, which is twice as large as the crystal's primitive cell and folds its bands.", "HSE06 can hold up moments and open a false gap in a compound of more than divalent copper that is really a metal.", "The remaining notes are on the crystal's structure and ground state.", "r²SCAN can choose the wrong magnetic order, or give one to a crystal that really has none."], "structure": {"cell": {"a": 5.265, "b": 5.647, "c": 7.113, "alpha": 78.88, "beta": 75.46, "gamma": 73.93}, "sites": [["Cu", "1a", 0, 0, 0], ["Cu", "1b", 0, 0, 0.5], ["Cu", "2i", 0.3124, 0.3042, 0.1569], ["Cu", "2i", 0.3433, 0.3437, 0.6712], ["O", "2i", 0.0904, 0.0865, 0.2073], ["F", "2i", 0.014, 0.5935, 0.1742], ["F", "2i", 0.2347, 0.2069, 0.4922], ["F", "2i", 0.2995, 0.7109, 0.4876], ["F", "2i", 0.3612, 0.9698, 0.8625], ["F", "2i", 0.4595, 0.4773, 0.8455]], "relaxed_in": "r²SCAN", "starting_structure": "a calculated one from the Materials Project"}, "values": {"band_gap_eV": 1.24, "gap_type": "indirect", "least_direct_gap_eV": 1.49}, "ground_state": {"method": "r²SCAN", "program": "dft", "energy_above_hull_meV_per_atom": 81, "band_gap_eV": 0.26, "magnetic_order": "antiferromagnetic"}, "notes_on_the_results": {"notes": ["The remaining notes are on the crystal's structure and ground state.", "Another structure of this formula, one from the Materials Project in space group P-1 too but with its atoms arranged differently, lies 10 meV per atom below the crystal."]}, "run_times": {"this_property": ["HSE06 single point with band energies (36 atoms, 24 k-points, bands at 5 k-points, spin-polarised): 1.9 min on 32 vCPUs (AMD EPYC)."]}}